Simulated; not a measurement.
{"formula": "MnFe7(PO4)8", "space_group": "Pm", "property": "electric field gradients and quadrupole couplings", "method": {"name": "r²SCAN+U (U = 1.7 eV on Mn and 2.5 eV on Fe)", "program": "dft", "known_error": "In our tests on 74 crystals, none a known magnet or with a U, 83 quadrupole couplings lay typically 10% from the measured ones, but small ones can be far off, and in four salts with nearly degenerate d orbitals Fe's Mössbauer splittings were mostly 1.6 to 3 times too large."}, "notes": ["The gradients are for atoms at rest. Vzz is the tensor's principal value of largest size. A coupling is the size of eQVzz/h, for the isotope's tabulated quadrupole moment Q (Stone, IAEA, INDC(NDS)-0833, 2021). A site's number counts its element's sites in the structure's order.", "The gradients are those of the magnetic state, whose order, uneven filling of the orbitals or slight distortion can give a site a gradient or an asymmetry that the structure's symmetry forbids. Where it makes a site's atoms differ, the largest is given. An NQR line leaves out the hyperfine field of that order, which would split it.", "The remaining notes are on the crystal's structure and ground state.", "In our tests on oxides, the gap in r²SCAN with a U missed measured ones by 0.5 eV on average, and was about as often too wide as too narrow.", "r²SCAN+U can choose the wrong magnetic order, or give one to a crystal that really has none."], "caution": "Some of these results are doubtful; see the notes after them.", "values": {"sites": {"Mn": {"Vzz_1e21_V_per_m2": 2.79, "asymmetry": 0.49, "Vzz_axis": "towards a neighbouring O", "isotope": "55Mn", "quadrupole_coupling_size_MHz": 22.3, "highest_NQR_line_MHz": 6.41}, "Fe1": {"Vzz_1e21_V_per_m2": -7.26, "asymmetry": 0.75}, "Fe2": {"Vzz_1e21_V_per_m2": -7.44, "asymmetry": 0.72}, "Fe3": {"Vzz_1e21_V_per_m2": -7.21, "asymmetry": 0.73}, "Fe4": {"Vzz_1e21_V_per_m2": -6.72, "asymmetry": 1.0}, "Fe5": {"Vzz_1e21_V_per_m2": -7.75, "asymmetry": 0.66}, "P1": {"Vzz_1e21_V_per_m2": -1.37, "asymmetry": 0.1}, "P2": {"Vzz_1e21_V_per_m2": 1.73, "asymmetry": 0.44}, "P3": {"Vzz_1e21_V_per_m2": 2.09, "asymmetry": 0.83}, "P4": {"Vzz_1e21_V_per_m2": 2.11, "asymmetry": 0.88}, "P5": {"Vzz_1e21_V_per_m2": 2.18, "asymmetry": 0.8}, "P6": {"Vzz_1e21_V_per_m2": 2.16, "asymmetry": 0.93}, "O1": {"Vzz_1e21_V_per_m2": 9.25, "asymmetry": 0.27, "isotope": "17O", "quadrupole_coupling_size_MHz": 5.72, "highest_NQR_line_MHz": 1.69}, "O2": {"Vzz_1e21_V_per_m2": 10.4, "asymmetry": 0.57, "isotope": "17O", "quadrupole_coupling_size_MHz": 6.43, "highest_NQR_line_MHz": 1.83}, "O3": {"Vzz_1e21_V_per_m2": 9.89, "asymmetry": 0.2, "isotope": "17O", "quadrupole_coupling_size_MHz": 6.12, "highest_NQR_line_MHz": 1.82}, "O4": {"Vzz_1e21_V_per_m2": 10.4, "asymmetry": 0.32, "isotope": "17O", "quadrupole_coupling_size_MHz": 6.41, "highest_NQR_line_MHz": 1.89}, "O5": {"Vzz_1e21_V_per_m2": 9.35, "asymmetry": 0.24, "isotope": "17O", "quadrupole_coupling_size_MHz": 5.79, "highest_NQR_line_MHz": 1.72}, "O6": {"Vzz_1e21_V_per_m2": 9.31, "asymmetry": 0.25, "isotope": "17O", "quadrupole_coupling_size_MHz": 5.76, "highest_NQR_line_MHz": 1.71}, "O7": {"Vzz_1e21_V_per_m2": 9.57, "asymmetry": 0.13, "isotope": "17O", "quadrupole_coupling_size_MHz": 5.93, "highest_NQR_line_MHz": 1.77}, "O8": {"Vzz_1e21_V_per_m2": 9.65, "asymmetry": 0.13, "isotope": "17O", "quadrupole_coupling_size_MHz": 5.98, "highest_NQR_line_MHz": 1.79}, "O9": {"Vzz_1e21_V_per_m2": 9.57, "asymmetry": 0.12, "isotope": "17O", "quadrupole_coupling_size_MHz": 5.93, "highest_NQR_line_MHz": 1.77}, "O10": {"Vzz_1e21_V_per_m2": -8.04, "asymmetry": 0.88, "isotope": "17O", "quadrupole_coupling_size_MHz": 4.98, "highest_NQR_line_MHz": 1.34}, "O11": {"Vzz_1e21_V_per_m2": -8.51, "asymmetry": 0.83, "isotope": "17O", "quadrupole_coupling_size_MHz": 5.27, "highest_NQR_line_MHz": 1.43}, "O12": {"Vzz_1e21_V_per_m2": -8.09, "asymmetry": 0.86, "isotope": "17O", "quadrupole_coupling_size_MHz": 5.01, "highest_NQR_line_MHz": 1.35}, "O13": {"Vzz_1e21_V_per_m2": -8.15, "asymmetry": 0.84, "isotope": "17O", "quadrupole_coupling_size_MHz": 5.04, "highest_NQR_line_MHz": 1.37}, "O14": {"Vzz_1e21_V_per_m2": 9.58, "asymmetry": 0.14, "isotope": "17O", "quadrupole_coupling_size_MHz": 5.93, "highest_NQR_line_MHz": 1.77}, "O15": {"Vzz_1e21_V_per_m2": 8.14, "asymmetry": 0.84, "isotope": "17O", "quadrupole_coupling_size_MHz": 5.04, "highest_NQR_line_MHz": 1.37}, "O16": {"Vzz_1e21_V_per_m2": 9.32, "asymmetry": 0.24, "isotope": "17O", "quadrupole_coupling_size_MHz": 5.77, "highest_NQR_line_MHz": 1.71}, "O17": {"Vzz_1e21_V_per_m2": -8.06, "asymmetry": 0.87, "isotope": "17O", "quadrupole_coupling_size_MHz": 4.99, "highest_NQR_line_MHz": 1.35}, "O18": {"Vzz_1e21_V_per_m2": 9.3, "asymmetry": 0.25, "isotope": "17O", "quadrupole_coupling_size_MHz": 5.76, "highest_NQR_line_MHz": 1.71}, "O19": {"Vzz_1e21_V_per_m2": -8.07, "asymmetry": 0.86, "isotope": "17O", "quadrupole_coupling_size_MHz": 5.0, "highest_NQR_line_MHz": 1.35}, "O20": {"Vzz_1e21_V_per_m2": -7.94, "asymmetry": 0.91, "isotope": "17O", "quadrupole_coupling_size_MHz": 4.91, "highest_NQR_line_MHz": 1.32}}}, "structure": {"cell": {"a": 4.804, "b": 11.655, "c": 9.825, "beta": 90.26}, "sites": [["Mn", "1a", 0.0163, 0, -0.0012], ["Fe", "1a", 0.4, 0, 0.507], ["Fe", "1b", 0.3979, 0.5, 0.5079], ["Fe", "1b", 0.9909, 0.5, 0.0088], ["Fe", "2c", 0.494, 0.2501, 0.0575], ["Fe", "2c", 0.8993, 0.2508, 0.5561], ["P", "1a", 0.5429, 0, 0.1827], ["P", "1a", 0.8509, 0, 0.6882], ["P", "1b", 0.5446, 0.5, 0.189], ["P", "1b", 0.8463, 0.5, 0.6879], ["P", "2c", 0.0434, 0.2521, 0.876], ["P", "2c", 0.3447, 0.2497, 0.3761], ["O", "1a", 0.1615, 0, 0.6646], ["O", "1a", 0.2266, 0, 0.1579], ["O", "1a", 0.5925, 0, 0.3354], ["O", "1a", 0.79, 0, 0.8405], ["O", "1b", 0.1567, 0.5, 0.6632], ["O", "1b", 0.2336, 0.5, 0.1645], ["O", "1b", 0.607, 0.5, 0.3402], ["O", "1b", 0.7848, 0.5, 0.8389], ["O", "2c", 0.1056, 0.2519, 0.725], ["O", "2c", 0.1914, 0.3537, 0.9513], ["O", "2c", 0.1939, 0.1497, 0.9492], ["O", "2c", 0.1984, 0.1476, 0.4514], ["O", "2c", 0.1987, 0.3521, 0.4509], ["O", "2c", 0.2815, 0.2502, 0.2251], ["O", "2c", 0.6855, 0.1035, 0.1118], ["O", "2c", 0.6557, 0.2494, 0.4011], ["O", "2c", 0.6916, 0.3978, 0.1145], ["O", "2c", 0.7333, 0.2514, 0.9006], ["O", "2c", 0.6986, 0.3978, 0.6131], ["O", "2c", 0.7018, 0.102, 0.6142]], "relaxed_in": "r²SCAN+U (U = 1.7 eV on Mn and 2.5 eV on Fe)", "starting_structure": "a calculated one from the Materials Project"}, "ground_state": {"method": "r²SCAN+U", "program": "dft", "energy_above_hull_meV_per_atom": 5, "magnetic_order": "ferrimagnetic", "kind_of_order_is_decided_in_this_method": false}, "notes_on_the_results": {"notes": ["By Löwdin's projections, Mn's d orbitals hold 4.95 electrons, and dxy + dx²−y² − (dxz + dyz)/2 − dz² is +0.42, with z along the axis of Vzz. These counts move charge from anions to cations, so they compare only between sites with like neighbours, and to about 0.03 electron. A positive imbalance makes Vzz more positive, but uneven p orbitals, which aren't counted, often outweigh it.", "Where the asymmetry is near 1, Vzz's sign and axis say little.", "The remaining notes are on the crystal's structure and ground state.", "The magnetic order is undecided, since the lowest states are too close to rank with confidence.", "The electrons with a U may settle in several states, and this is the lowest that a search found in this cell."]}, "run_times": {"this_property": ["r²SCAN+U single point with electric field gradients (48 atoms, 64 k-points, spin-polarised): 2.6 min on 16 vCPUs (AMD EPYC).", "r²SCAN+U single point (48 atoms, 64 k-points, spin-polarised): 3.3 min on 16 vCPUs (AMD EPYC).", "Together these used 95 vCPU-minutes."]}}